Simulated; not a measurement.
{"formula": "CuBeGaSe3", "space_group": "Cm", "property": "piezoelectric response", "method": {"name": "r²SCAN, from the Berry phases and stresses of strained cells, the Born charges and the vibrations at Γ, at 0 K", "program": "dft", "known_error": "In our tests of r²SCAN on three crystals like wurtzite, d₃₃ was 2 to 20% from the measured one, and a soft crystal's coefficients, or those whose electrons' and atoms' parts largely cancel, can be much further off."}, "notes": ["The coefficients are the independent ones of one domain, in Voigt's notation, with x along a and y in the plane of a and b. e is for a held strain, and d for a free crystal.", "The remaining notes are on the crystal's structure and ground state.", "r²SCAN puts Cu's and Ag's filled d levels too high, so such a compound's gap is typically 0.6 to 1.1 eV too narrow, and can close."], "caution": "Some of these results are doubtful; see the notes after them.", "structure": {"cell": {"a": 12.736, "b": 3.841, "c": 5.482, "beta": 115.42}, "sites": [["Cu", "2a", 0, 0, 0], ["Be", "2a", 0.3395, 0, 0.3417], ["Ga", "2a", 0.6694, 0, 0.6829], ["Se", "2a", 0.1771, 0, 0.4139], ["Se", "2a", 0.4933, 0, 0.7338], ["Se", "2a", 0.8373, 0, 0.1153]], "relaxed_in": "r²SCAN", "starting_structure": "a calculated one, made by putting other elements into a structure from the Materials Project or the Crystallography Open Database and relaxing it with the learned potential PET-OMat"}, "values": {"largest_longitudinal_e_C_per_m2": 0.21, "largest_longitudinal_d_pC_per_N": 1.9, "largest_shear_d_pC_per_N": 3.7, "size_of_hydrostatic_d_pC_per_N": 0.8, "largest_longitudinal_g_mV_m_per_N": 20.9, "largest_thickness_coupling_k2_percent": 0.3, "largest_shear_thickness_coupling_k2_percent": 0.8, "largest_clamped_film_e31f_C_per_m2": 0.15, "largest_harvesting_figure_GPa": 0.2, "e_C_per_m2": {"e11": 0.03, "e12": -0.07, "e13": -0.05, "e15": 0.0, "e24": 0.17, "e26": -0.08, "e31": 0.02, "e32": 0.12, "e33": 0.0, "e35": -0.04}, "d_pC_per_N": {"d11": 0.5, "d12": -0.5, "d13": -0.4, "d15": 0.1, "d24": 3.4, "d26": -1.6, "d31": 0.0, "d32": 1.0, "d33": -0.3, "d35": -0.7}, "elastic_constants_GPa": {"C11": 139, "C12": 36.2, "C13": 44.7, "C22": 125, "C23": 50.9, "C33": 126, "C44": 45.1, "C55": 41.2, "C66": 29.5, "C15": -1.9, "C25": -10.5, "C35": 15.6, "C46": -10.1}}, "ground_state": {"method": "r²SCAN", "program": "dft", "energy_above_hull_meV_per_atom": 27, "magnetic_order": "none"}, "notes_on_the_results": {"notes": ["The longitudinal e is largest in size along (x, y, z) = (−0.30, 0.79, 0.53), at +0.21 C/m². Of that, +0.80 comes from the electrons with the atoms held, and −0.59 from the atoms' shifts.", "A plate's most nearly longitudinal thickness vibration has a coupling k² of up to 0.3%, with the plate's normal along (x, y, z) = (−0.30, 0.80, 0.53). Along it, the static permittivity with the cell held is 10.2, and the stiffness against stretching is 137 GPa. A shear thickness vibration's k² is up to 0.8%, with the normal along b. Its motion is along (x, y, z) = (−0.44, 0.00, 0.90), with an e of 0.19 C/m² in size and a stiffness at zero field of 50.0 GPa. The static permittivity along that normal is 10.3.", "In a film that its substrate holds in the plane, the transverse coefficient e₃₁,f, which is the charge on its faces for a stretch in the plane, is up to 0.15 C/m² in size, with the film's normal along (x, y, z) = (−0.23, 0.82, 0.53). With that normal, e₃₁,f is −0.15 C/m² for a stretch along (x, y, z) = (−0.26, −0.57, 0.78), against −0.08 for one across that. Of the −0.15, −0.62 comes from the electrons with the atoms held, and +0.47 from the atoms' shifts. The harvesting figure e₃₁,f²/ε is up to 0.2 GPa, with the normal along (x, y, z) = (−0.22, 0.82, 0.53), where the film's relative permittivity is 10.2.", "In size, the largest longitudinal d is 1.9 pC/N, along (x, y, z) = (−0.28, 0.81, 0.52). The largest voltage coefficient g of a plate with electrodes on its faces, which is d over the free crystal's permittivity, both along its normal, is 20.9 mV m/N, along (x, y, z) = (−0.28, 0.81, 0.52). The largest shear coefficient of any cut is 3.7 pC/N in size, with the field along b, and the shear in a plane that contains the field. The hydrostatic coefficient, which is the polarisation that an equal pressure on all sides gives, is 0.8 pC/N in size.", "The electrons' and the atoms' parts largely cancel, so e and the figures that follow from it are rough."]}, "run_times": {"this_property": ["r²SCAN DFPT Γ-point phonons, permittivity and Born charges with their ground state (6 atoms, 192 k-points, 1,296-point k-mesh for the density and further k-points of its own for the field's response): 2.0 min on 16 vCPUs (AMD EPYC).", "r²SCAN single point with Berry-phase polarisation, 5 runs (6 atoms, 486 k-points): 38 to 67 s each on 4 vCPUs (AMD EPYC), summing to 4.5 min.", "r²SCAN single point with Berry-phase polarisation, 4 runs (6 atoms, 486 k-points): 24 to 31 s each on 16 vCPUs (AMD EPYC), summing to 1.8 min.", "Together these used 79 vCPU-minutes."]}}